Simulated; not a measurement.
{"formula": "RbLiTeI6", "space_group": "P312", "property": "refractive index and optical absorption", "method": {"name": "r²SCAN+rVV10 by independent particles, moved to HSE06's gap, without excitons, local fields, phonons or spin–orbit coupling", "program": "dft", "known_error": "In our tests on 54 crystals with direct gaps over 1.2 eV, it missed the refractive index measured below the gap by 3% on average, while Abbe numbers were about a quarter too high, and absorption near the edge was often only half the measured."}, "notes": ["If p, d or f levels of Te and I form a band edge, spin–orbit coupling mixes them, which can brighten a weak or forbidden transition, though not one that parity forbids.", "The onsets share the error of HSE06's gap. In our tests on 150 semiconductors to which it gave 1 to 4 eV, HSE06 missed the measured gap by 0.3 eV on average, and was up to about 1 eV too narrow in ionic ones.", "Coordinates of k are in the reciprocal axes of the conventional cell.", "The remaining notes are on the crystal's structure and ground state.", "The gap of a halide in r²SCAN+rVV10 is typically 25 to 35% too narrow, by our tests.", "With spin–orbit coupling a gap in r²SCAN+rVV10 is usually too narrow, so it needn't be nearer the real one than the gap without."], "caution": "Some of these results are doubtful; see the notes after them.", "values": {"refractive_index_at_long_wavelengths": 2.41, "electronic_permittivity": 5.78, "refractive_index_at_589_nm": 2.86, "refractive_index_at_589_nm_by_polarisation": {"across c": 2.93, "along c": 2.71}, "birefringence_at_long_wavelengths": 0.089, "birefringence_at_589_nm": 0.219, "abbe_number": null, "onset_of_direct_absorption_at_1_per_μm_eV": 2.54, "onset_above_band_gap_eV": 0.01, "onset_of_direct_absorption_at_10_per_μm_eV": 2.65, "direct_absorption_at_589_nm_per_μm": 0, "efficiency_of_an_ideal_solar_cell_0.5_μm_thick_by_direct_absorption_percent": 11.6}, "structure": {"cell": {"a": 7.612, "c": 7.787}, "sites": [["Rb", "1a", 0, 0, 0], ["Li", "1d", "1/3", "2/3", 0.5], ["Te", "1f", "2/3", "1/3", 0.5], ["I", "6l", 0.371, -0.0013, 0.7202]], "relaxed_in": "r²SCAN+rVV10", "starting_structure": "a calculated one from the Alexandria database"}, "ground_state": {"method": "r²SCAN+rVV10", "program": "dft", "energy_above_hull_meV_per_atom": 67, "magnetic_order": "none"}, "notes_on_the_results": {"notes": ["Every transition is moved up by 0.41 eV, which makes the least direct gap 2.54 eV, as in HSE06. That is also its band gap, to within 0.02 eV.", "The transition across r²SCAN+rVV10's least direct gap, at a point near k = (0.29, 0.29, 0.26), is weak: its Kane energy 2|p|²/m is 0.93 eV, as a mean over polarisations (1.4 across c and 0.00 along c). The first transition at that point whose mean Kane energy is 1 eV or more lies 0.81 eV higher.", "The polarisations' onsets lie close together: their spread, from where one reaches 1 per μm to where all do, is 0.07 eV.", "Up to 10 eV, the mean ε₂, smoothed by 0.1 eV, has peaks of 13 at 3.0 eV, 10 at 3.7 eV and 6.3 at 7.8 eV.", "The mean index rises by 0.9418 from 656 to 486 nm, for an Abbe number of 2.0, which doesn't count, since the crystal absorbs at or near those wavelengths.", "Sunlight (AM1.5G) offers 5.9 mA/cm² above the band gap of 2.53 eV, of which a film 500 nm thick on a mirror, with no reflection at its front, absorbs 5.7. With only the radiative loss of a perfect absorber with that gap, a film's efficiency would be 11.6%.", "Spin–orbit coupling, which is left out, narrows the least direct gap by 0.47 eV, and may move the onsets by as much. The absorption at 589 nm could then be much stronger. A solar cell's efficiency could be far from this one."]}, "run_times": {"this_property": ["HSE06 single point with band energies (9 atoms, 3×3×3 k-mesh, bands at 6 k-points): 30 s on 16 vCPUs (AMD EPYC).", "r²SCAN+rVV10 single point with independent-particle optics (9 atoms, 4×4×4 k-mesh, 130 bands, k·p interpolation between the k-points): 77 s on 4 vCPUs (Intel Xeon).", "r²SCAN+rVV10 single point with independent-particle optics (9 atoms, 4×4×4 k-mesh, 1 k-point for the optics, 21 empty bands): 49 s on 4 vCPUs (Intel Xeon).", "Together these used 16 vCPU-minutes."]}}